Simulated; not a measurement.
{"formula": "MnPd2As", "space_group": "Fm-3m", "property": "Bader charges", "method": {"name": "r²SCAN, with Bader's analysis of the density", "program": "our DFT code", "known_error": "In our tests on over 100 crystals, our DFT code's and VASP's mean charges of an element differed by 0.01 e in the median, and by about 0.3 e at most, in perchlorates, where our DFT code's match a calculation with all the electrons."}, "notes": ["A Bader charge is not an oxidation state: in a salt it's usually smaller, and in an alloy it also counts how the atoms share the space.", "Our own script averages the atoms' charges, and gives any maximum of the density on a bond between two like atoms of a non-metal or metalloid to those atoms.", "Electrons between the atoms, as in an electride, count as an atom's unless the density has a maximum there.", "The remaining notes are on the crystal's structure and ground state.", "r²SCAN can give a metal moments that are too large, or that the real one lacks, and can choose the wrong order."], "structure": {"cell": {"a": 6.254}, "sites": [["Mn", "4a", 0, 0, 0], ["Pd", "8c", 0.25, 0.25, 0.25], ["As", "4b", 0.5, 0.5, 0.5]], "relaxed_in": "r²SCAN", "starting_structure": "a calculated one from the Materials Project"}, "values": {"mean_charges_e": {"Mn": 0.95, "Pd": -0.4, "As": -0.16}, "mean_basin_volumes_Å3": {"Mn": 11.0, "Pd": 16.7, "As": 16.7}}, "ground_state": {"method": "r²SCAN", "program": "our DFT code", "energy_above_hull_meV_per_atom": 105, "magnetic_order": "ferromagnetic"}, "run_times": {"this_property": ["Our DFT code, r²SCAN single point with Bader charges (4 atoms, 15×15×15 k-mesh, spin-polarised): 37 s on 4 vCPUs (AMD EPYC)."]}}